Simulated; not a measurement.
{"formula": "SrCa2Zn2Si2", "space_group": "R-3m", "property": "plasma frequency and Fermi velocity", "method": {"name": "r²SCAN+rVV10", "program": "The DFT code and BoltzTraP2 26.3.1", "known_error": "In our tests on 28 metals, its plasma frequencies missed the measured ones by 13% in the median and were mostly too high, most of all in the magnets Fe and FeSn, at 1.7 and 2.6 times the measured."}, "notes": ["BoltzTraP2 interpolated the bands from 2475 irreducible k-points. The sums over the Fermi surface are at 300 K, without spin–orbit coupling. The plasma frequency is Drude's, unscreened. All electrons are taken to have one mean free path λ, which isn't calculated. Correlations that make electrons heavier are left out."], "structure": {"cell": {"a": 4.193, "c": 35.89}, "sites": [["Sr", "3a", 0, 0, 0], ["Ca", "6c", 0, 0, 0.119], ["Zn", "6c", 0, 0, 0.3978], ["Si", "6c", 0, 0, 0.27]], "relaxed_in": "r²SCAN+rVV10", "starting_structure": "a calculated one from the Alexandria database"}, "values": {"plasma_frequency_eV": 1.51, "rms_fermi_velocity_1e5_m_per_s": 2.82, "resistivity_times_mean_free_path_1e-16_ohm_m2": 66.3, "lowest_plasma_frequency_eV": 1.44, "highest_plasma_frequency_eV": 1.64, "resistivity_times_mean_free_path_along_best_axis_1e-16_ohm_m2": 50.9, "resistivity_times_mean_free_path_along_worst_axis_1e-16_ohm_m2": 78.1}, "ground_state": {"method": "r²SCAN+rVV10", "program": "dft", "energy_above_hull_meV_per_atom": 61, "magnetic_order": "none"}, "notes_on_the_results": {"notes": ["The plasma frequency is 1.44 eV in the ab plane and 1.64 along c, with a root mean square of 1.51. On their own k-mesh, these sums have 0.29 states per eV and atom at the Fermi level.", "The resistivity times λ is 78.1 × 10⁻¹⁶ Ω m² in the ab plane and 50.9 along c, with a harmonic mean of 66.3."]}, "run_times": {"this_property": ["r²SCAN+rVV10 single point with band energies (7 atoms, 338 k-points, bands at 49 k-points): 14 s on 4 vCPUs (AMD EPYC).", "r²SCAN+rVV10 single point with band energies, 8 runs (7 atoms, 338 k-points): from 10 s (bands at 130 k-points) to 30 s (bands at 2,475 k-points) on 16 vCPUs (AMD EPYC), summing to 2.2 min.", "BoltzTraP2, band interpolation and Boltzmann transport, 5 runs (7 atoms, 6 bands): from 3 s (49 irreducible k-points) to 49 s (2,475 irreducible k-points) on 4 vCPUs (AMD EPYC), summing to 70 s.", "Together these used 41 vCPU-minutes."]}}